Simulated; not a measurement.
{"formula": "YZn3N3", "space_group": "P6_3/mmc", "property": "electronic permittivity and Born charges", "method": {"name": "HSE06 perturbation theory, with the ions held, on the structure from r²SCAN", "program": "dft", "known_error": "In our tests of HSE06 on 19 crystals without moments, the electronic permittivity was typically 2% from the measured one, and at worst 35% too low."}, "notes": ["The structure's stability wasn't tested in HSE06."], "caution": "Some of these results are doubtful; see the notes after them.", "values": {"electronic_permittivity": null, "refractive_index": null, "principal_refractive_indices": null, "birefringence": null, "reflectance_below_the_gap": null, "electronic_polarisability_Å3_per_formula_unit": null, "electronic_permittivity_tensor": null, "born_charges_e": null}, "structure": {"cell": {"a": 3.4, "c": 17.219}, "sites": [["Y", "2a", 0, 0, 0], ["Zn", "2c", "1/3", "2/3", 0.25], ["Zn", "4f", "1/3", "2/3", 0.6329], ["N", "2d", "1/3", "2/3", 0.75], ["N", "4f", "1/3", "2/3", 0.0803]], "relaxed_in": "r²SCAN", "starting_structure": "a guess, made by putting other elements into a structure that a learned potential had relaxed, and scaling its cell"}, "ground_state": {"method": "r²SCAN", "program": "dft", "energy_above_hull_meV_per_atom": 0, "magnetic_order": "none"}, "notes_on_the_results": {"notes": ["The numbers that follow are only as calculated, and are too unsure to count as results. The response to a field didn't converge with the k-points of our usual mesh, and no finer one was run.", "Electronic permittivity ε∞, with the ions held: 6.51 in the plane of a and b and 6.56 along c, with a mean of 6.53. Well below the gap and above the vibrations, the mean gives a refractive index of 2.555, and the birefringence is 0.010, with the higher index for a field along c.", "Born charges in e, as means over directions: Y +3.71, Zn1 +1.94 (principal values +1.58, +2.12 and +2.12), Zn2 +1.99 (principal values +1.84, +1.84 and +2.29), N1 −2.73 (principal values −3.19, −2.51 and −2.51), N2 −3.45.", "Where the gap without exact exchange is narrow or closed, as it is here, HSE06's electronic permittivity can be far off.", "The remaining notes are on the crystal's structure and ground state.", "At its size, the gap in r²SCAN is typically 20 to 40% too narrow, by our tests, and can be under half the real one."]}, "run_times": {"this_property": ["HSE06 single point (14 atoms, 98 k-points): 54 s on 16 vCPUs (AMD EPYC).", "HSE06 DFPT permittivity and Born charges with their ground state (14 atoms, 98 k-points): 5.1 min on 16 vCPUs (AMD EPYC).", "Together these used 96 vCPU-minutes."]}}